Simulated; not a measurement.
{"material": "Sn(100) on ZrO₂(110) (polar orthorhombic hafnia structure)", "family": "metal films on oxides and halides", "design": {"metal": "Sn(100)", "substrate": "o-ZrO2(110)"}, "interface": "Sn(100) on ZrO₂(110) (polar orthorhombic hafnia structure)", "metal_structure": "β-tin", "model": "A clean film on a clean face, at 0 K. It is strained to a common cell with at least six of its atoms to a layer, and never to a smaller one or a multiple of that, even where the two lattices match, so it usually meets the face at many different sites. The work of adhesion is the work to part them, or twice the metal's surface energy if that is less. The contact angle follows from it by the Young–Dupré equation.", "method": "r²SCAN+rVV10 with PAW at 450 eV, in the DFT code. The learned potential PET-MAD searched for the face's reconstruction and the film's placing, and DFT relaxed the lowest that it found, with the ceramic's lower half held and the film's outer layers rigid. There is no dipole correction. Each material's crystal and surface energy, and an insulator's band edges, were calculated once beforehand, and aren't among this design's timed runs.", "check_against_measurements": {"summary": "The work of adhesion was compared with published wetting, mostly read at second hand (Harding 1970, Ogino 1973, Li 1992, Gladkikh 2015, and others). Nearly all is of liquid drops, whose works were divided by 0.78, the median ratio of the liquids' measured tensions to the calculated surface energies. On 46 pairs, changes were 0.73 J/m² off, against 0.84 for predicting none, but changes of substrate alone were no better than predicting none, and Fe, Co and Ni on silica came out about 1 J/m² too low. So the least change is supported only for a change of metal. A single contact angle, fitted to all pairs, does better, at 0.60. Pairs that reacted in the laboratory were left out, though some are allowed here, such as Ti on MgO. The angle was not scored, and the height and the barrier are unchecked. Three pairs that were found later, on Y₂O₃ and BaTiO₃, were missed by 0.4 to 0.6 J/m², and leave those figures nearly as they are. Only 16 of the listed crystals were compared, so the rest are unchecked, as are films of Sb, Bi and compounds.", "properties": {"work of adhesion": {"bar": "missed, with an error in a change of 0.73 J/m² where at most 0.45 was allowed, and 73% of signs right where 80% were needed", "least_change_taken_as_resolved": "0.8 J/m²"}}, "failed": {"a work of adhesion's change between two substrates": "an error in a change of 0.68 J/m², against a bar of 0.45 and 0.60 for predicting no change"}}, "work_of_adhesion_J_per_m2": 0.8, "work_to_part_J_per_m2": 0.8, "work_to_part_before_sides_relax_J_per_m2": 1.27, "work_to_part_by_PET_MAD_J_per_m2": 0.53, "given_back_as_sides_relax_J_per_m2": {"film": 0.25, "ceramic": 0.21}, "contact_angle_degrees": 70, "metal_surface_energy_J_per_m2": 0.59, "ceramic_surface_energy_mean_of_both_faces_J_per_m2": 1.87, "first_layer_above_highest_ceramic_atom_angstrom": 2.43, "first_layer_to_nearest_ceramic_atom": {"Sn–O": {"least_angstrom": 2.13, "mean_angstrom": 2.95, "film_atoms": 12, "film_atoms_near_the_least": 4, "near_means_within_angstrom": 0.35}, "Sn–Zr": {"least_angstrom": 3.14, "mean_angstrom": 3.45, "film_atoms": 12, "film_atoms_near_the_least": 7, "near_means_within_angstrom": 0.35}}, "in_the_top_angstrom_of_a_cell_of_the_bare_face": "4 O and 2 Zr", "area_angstrom2": 111.5, "film_principal_strains": [0.0676, -0.0599], "angle_as_laid_between_film_shortest_in_plane_bond_and_face_shortest_repeat_degrees": 22.3, "k_mesh": [3, 2, 1], "electron_barrier_with_HSE06_edges_eV": 1.78, "ceramic_HSE06_gap_on_its_mesh_eV": 5.52, "barrier_range_over_the_middle_atoms_eV": 0.35, "barrier_definition": "The bulk's HSE06 conduction edge, lined up on the electrostatic potential at the slab's middle atoms, less the slab's r²SCAN+rVV10 Fermi level. The range is the span of those atoms' line-ups. That span is between single sites of a thin, relaxed slab, and isn't the mean's error. In 173 test designs the innermost atoms alone moved the mean by at most about 0.25 eV.", "bulk_HSE06_and_r2SCAN_edges_seconds_on_16_CPUs": 137, "crystals": ["ZrO₂ is indexed in Pca21, with a = 5.271 Å, b = 5.061 Å, c = 5.084 Å, as DFT relaxed it. It started from the Materials Project's entry mp-556605, which PET-MAD relaxed first."], "structure_relaxed_by_PET_MAD": {"cell_angstrom": [[-7.308, 5.084, 0.0], [-7.308, -10.169, 0.0], [0.0, 0.0, 31.967]], "elements": ["O", "O", "O", "O", "O", "O", "O", "O", "O", "Zr", "Zr", "Zr", "Zr", "Zr", "Zr", "O", "O", "O", "O", "O", "O", "Zr", "Zr", "Zr", "Zr", "Zr", "Zr", "O", "O", "O", "O", "O", "O", "O", "O", "O", "O", "O", "O", "O", "O", "O", "O", "O", "O", "Zr", "Zr", "Zr", "Zr", "Zr", "Zr", "O", "O", "O", "O", "O", "O", "Zr", "Zr", "Zr", "Zr", "Zr", "Zr", "O", "O", "O", "O", "O", "O", "O", "O", "O", "O", "O", "O", "O", "O", "O", "O", "O", "O", "Zr", "Zr", "Zr", "Zr", "Zr", "Zr", "O", "O", "O", "O", "O", "O", "Zr", "Zr", "Zr", "Zr", "Zr", "Zr", "O", "O", "O", "O", "O", "O", "O", "O", "O", "Sn", "Sn", "Sn", "Sn", "Sn", "Sn", "Sn", "Sn", "Sn", "Sn", "Sn", "Sn", "Sn", "Sn", "Sn", "Sn", "Sn", "Sn", "Sn", "Sn", "Sn", "Sn", "Sn", "Sn", "Sn", "Sn", "Sn", "Sn", "Sn", "Sn", "Sn", "Sn", "Sn", "Sn", "Sn", "Sn", "Sn", "Sn", "Sn", "Sn", "Sn", "Sn", "Sn", "Sn", "Sn", "Sn", "Sn", "Sn"], "positions_angstrom": [[-9.794, -3.877, 5.5], [-2.486, 1.207, 5.5], [-9.794, 1.207, 5.5], [-6.895, -6.737, 5.522], [-6.895, 3.432, 5.522], [-6.895, -1.652, 5.522], [-9.684, -1.245, 5.686], [-9.684, -6.33, 5.686], [-2.376, -1.245, 5.686], [-11.385, -5.068, 5.941], [-4.077, 0.016, 5.941], [-4.077, -5.068, 5.941], [-8.015, -5.159, 5.969], [-0.707, -0.075, 5.969], [-8.014, -0.075, 5.969], [-13.302, -4.239, 6.035], [-5.995, 0.846, 6.035], [-5.995, -4.239, 6.035], [-11.787, -1.805, 6.818], [-11.787, -6.889, 6.818], [-4.48, -1.805, 6.818], [-9.81, -2.55, 7.251], [-9.81, -7.635, 7.251], [-2.503, -2.55, 7.251], [-6.332, -7.603, 7.267], [-6.332, 2.565, 7.267], [-6.332, -2.519, 7.267], [-8.114, -3.813, 7.598], [-8.114, -8.898, 7.598], [-8.114, 1.271, 7.598], [-10.989, -4.342, 7.717], [-3.681, 0.742, 7.717], [-3.681, -4.342, 7.717], [-8.056, -1.252, 7.718], [-8.056, -6.336, 7.718], [-8.056, 3.832, 7.718], [-13.272, -3.821, 9.092], [-5.965, 1.264, 9.092], [-5.965, -3.821, 9.092], [-10.411, -1.83, 9.13], [-10.411, -6.914, 9.13], [-3.103, -1.83, 9.13], [-5.863, -6.356, 9.201], [-5.863, 3.813, 9.201], [-5.863, -1.271, 9.201], [-7.686, -5.062, 9.422], [-0.378, 0.022, 9.422], [-7.686, 0.022, 9.422], [-11.505, -5.102, 9.591], [-4.197, -0.018, 9.591], [-4.197, -5.102, 9.591], [-9.514, -4.374, 10.001], [-2.206, 0.711, 10.001], [-9.514, 0.711, 10.001], [-7.995, -1.804, 10.522], [-7.996, -6.904, 10.489], [-7.998, 3.256, 10.49], [-6.026, -7.632, 10.884], [-6.024, 2.541, 10.872], [-6.026, -2.55, 10.886], [-9.819, -2.543, 11.04], [-9.822, -7.621, 11.024], [-2.522, -2.538, 11.025], [-11.678, -3.828, 11.266], [-4.373, 1.253, 11.274], [-4.363, -3.831, 11.284], [-7.119, -9.432, 11.342], [-7.116, 0.728, 11.352], [-7.124, -4.337, 11.346], [-11.524, -1.285, 11.382], [-11.558, -6.375, 11.363], [-4.258, -1.29, 11.374], [-9.55, -3.808, 12.782], [-2.224, 1.28, 12.767], [-9.497, 1.275, 12.79], [-6.511, -6.856, 12.764], [-6.517, 3.289, 12.762], [-6.53, -1.792, 12.818], [-9.374, -1.289, 12.917], [-9.412, -6.36, 12.831], [-2.101, -1.268, 12.83], [-11.234, -5.096, 13.072], [-3.906, 0.005, 13.089], [-3.892, -5.117, 13.12], [-7.723, -5.101, 13.176], [-0.397, -0.01, 13.174], [-7.694, -0.026, 13.156], [-13.008, -4.363, 13.707], [-5.718, 0.721, 13.721], [-5.687, -4.378, 13.717], [-11.507, -1.798, 14.323], [-11.518, -6.866, 14.331], [-4.179, -1.766, 14.331], [-9.539, -2.604, 14.588], [-9.501, -7.629, 14.524], [-2.201, -2.535, 14.512], [-6.166, -7.619, 14.622], [-6.116, 2.545, 14.607], [-6.088, -2.587, 14.632], [-7.838, -3.754, 14.719], [-7.86, -8.865, 14.724], [-7.867, 1.24, 14.837], [-10.553, -4.402, 14.982], [-3.265, 0.75, 14.984], [-3.272, -4.295, 15.022], [-7.768, -1.288, 15.052], [-7.819, -6.395, 14.897], [-7.789, 3.732, 14.898], [-13.035, -1.481, 17.576], [-16.127, -6.633, 17.726], [-9.938, -2.266, 17.769], [-13.02, -7.749, 17.788], [-14.985, 0.775, 17.702], [-18.225, -4.672, 17.02], [-14.031, -4.424, 17.642], [-10.794, 0.712, 17.132], [-11.129, -4.896, 16.939], [-7.75, 0.055, 16.799], [-16.603, -2.053, 17.772], [-12.804, 2.987, 17.722], [-15.49, -3.082, 20.588], [-11.808, 2.001, 20.432], [-12.948, -4.649, 20.417], [-9.301, 0.448, 20.625], [-10.554, -6.345, 20.472], [-6.885, -1.27, 20.531], [-13.346, -0.774, 20.426], [-17.088, -5.778, 20.441], [-10.826, -2.321, 20.54], [-14.555, -7.34, 20.649], [-15.696, 1.038, 20.627], [-19.442, -3.989, 20.507], [-12.519, -1.198, 23.534], [-16.173, -6.282, 23.534], [-10.083, -2.893, 23.534], [-13.737, -7.977, 23.534], [-14.955, 0.497, 23.534], [-18.608, -4.588, 23.534], [-13.737, -4.164, 23.534], [-10.083, 0.92, 23.534], [-11.301, -5.859, 23.534], [-7.647, -0.774, 23.534], [-16.173, -2.469, 23.534], [-12.519, 2.615, 23.534], [-15.564, -2.893, 26.467], [-11.91, 2.192, 26.467], [-13.128, -4.588, 26.467], [-9.474, 0.497, 26.467], [-10.692, -6.282, 26.467], [-7.038, -1.198, 26.467], [-13.128, -0.774, 26.467], [-16.782, -5.859, 26.467], [-10.692, -2.469, 26.467], [-14.346, -7.554, 26.467], [-15.564, 0.92, 26.467], [-19.217, -4.164, 26.467]]}, "structure_relaxed_by_DFT": {"cell_angstrom": [[-7.308, 5.084, 0.0], [-7.308, -10.169, 0.0], [0.0, 0.0, 31.967]], "elements": ["O", "O", "O", "O", "O", "O", "O", "O", "O", "Zr", "Zr", "Zr", "Zr", "Zr", "Zr", "O", "O", "O", "O", "O", "O", "Zr", "Zr", "Zr", "Zr", "Zr", "Zr", "O", "O", "O", "O", "O", "O", "O", "O", "O", "O", "O", "O", "O", "O", "O", "O", "O", "O", "Zr", "Zr", "Zr", "Zr", "Zr", "Zr", "O", "O", "O", "O", "O", "O", "Zr", "Zr", "Zr", "Zr", "Zr", "Zr", "O", "O", "O", "O", "O", "O", "O", "O", "O", "O", "O", "O", "O", "O", "O", "O", "O", "O", "Zr", "Zr", "Zr", "Zr", "Zr", "Zr", "O", "O", "O", "O", "O", "O", "Zr", "Zr", "Zr", "Zr", "Zr", "Zr", "O", "O", "O", "O", "O", "O", "O", "O", "O", "Sn", "Sn", "Sn", "Sn", "Sn", "Sn", "Sn", "Sn", "Sn", "Sn", "Sn", "Sn", "Sn", "Sn", "Sn", "Sn", "Sn", "Sn", "Sn", "Sn", "Sn", "Sn", "Sn", "Sn", "Sn", "Sn", "Sn", "Sn", "Sn", "Sn", "Sn", "Sn", "Sn", "Sn", "Sn", "Sn", "Sn", "Sn", "Sn", "Sn", "Sn", "Sn", "Sn", "Sn", "Sn", "Sn", "Sn", "Sn"], "positions_angstrom": [[-9.794, -3.877, 5.5], [-2.486, 1.207, 5.5], [-9.794, 1.207, 5.5], [-6.895, -6.737, 5.522], [-6.895, 3.432, 5.522], [-6.895, -1.652, 5.522], [-9.684, -1.245, 5.686], [-9.684, -6.33, 5.686], [-2.376, -1.245, 5.686], [-11.385, -5.068, 5.941], [-4.077, 0.016, 5.941], [-4.077, -5.068, 5.941], [-8.015, -5.159, 5.969], [-0.707, -0.075, 5.969], [-8.014, -0.075, 5.969], [-13.302, -4.239, 6.035], [-5.995, 0.846, 6.035], [-5.995, -4.239, 6.035], [-11.787, -1.805, 6.818], [-11.787, -6.889, 6.818], [-4.48, -1.805, 6.818], [-9.81, -2.55, 7.251], [-9.81, -7.635, 7.251], [-2.503, -2.55, 7.251], [-6.332, -7.603, 7.267], [-6.332, 2.565, 7.267], [-6.332, -2.519, 7.267], [-8.114, -3.813, 7.598], [-8.114, -8.898, 7.598], [-8.114, 1.271, 7.598], [-10.989, -4.342, 7.717], [-3.681, 0.742, 7.717], [-3.681, -4.342, 7.717], [-8.056, -1.252, 7.718], [-8.056, -6.336, 7.718], [-8.056, 3.832, 7.718], [-13.272, -3.821, 9.092], [-5.965, 1.264, 9.092], [-5.965, -3.821, 9.092], [-10.411, -1.83, 9.13], [-10.411, -6.914, 9.13], [-3.103, -1.83, 9.13], [-5.863, -6.356, 9.201], [-5.863, 3.813, 9.201], [-5.863, -1.271, 9.201], [-7.686, -5.062, 9.422], [-0.378, 0.022, 9.422], [-7.686, 0.022, 9.422], [-11.505, -5.102, 9.591], [-4.197, -0.018, 9.591], [-4.197, -5.102, 9.591], [-9.514, -4.374, 10.001], [-2.206, 0.711, 10.001], [-9.514, 0.711, 10.001], [-7.998, -1.815, 10.489], [-7.998, -6.906, 10.47], [-8.001, 3.255, 10.466], [-6.031, -7.628, 10.894], [-6.03, 2.538, 10.884], [-6.031, -2.55, 10.895], [-9.82, -2.536, 11.051], [-9.824, -7.62, 11.039], [-2.523, -2.535, 11.038], [-11.679, -3.82, 11.252], [-4.37, 1.261, 11.255], [-4.371, -3.824, 11.262], [-7.123, -9.426, 11.325], [-7.121, 0.732, 11.336], [-7.124, -4.343, 11.335], [-11.523, -1.278, 11.372], [-11.547, -6.37, 11.353], [-4.252, -1.283, 11.366], [-9.544, -3.811, 12.76], [-2.233, 1.279, 12.762], [-9.522, 1.271, 12.757], [-6.503, -6.848, 12.758], [-6.496, 3.317, 12.744], [-6.522, -1.785, 12.796], [-9.364, -1.286, 12.887], [-9.4, -6.362, 12.821], [-2.083, -1.269, 12.813], [-11.238, -5.093, 13.083], [-3.91, -0.001, 13.108], [-3.897, -5.111, 13.132], [-7.721, -5.101, 13.186], [-0.398, -0.003, 13.177], [-7.701, -0.007, 13.178], [-13.015, -4.346, 13.69], [-5.708, 0.731, 13.689], [-5.691, -4.368, 13.71], [-11.498, -1.794, 14.295], [-11.515, -6.849, 14.327], [-4.18, -1.763, 14.315], [-9.53, -2.599, 14.552], [-9.509, -7.632, 14.52], [-2.178, -2.543, 14.497], [-6.16, -7.612, 14.623], [-6.132, 2.546, 14.596], [-6.09, -2.568, 14.614], [-7.838, -3.748, 14.709], [-7.866, -8.85, 14.71], [-7.852, 1.299, 14.74], [-10.566, -4.392, 14.961], [-3.288, 0.767, 14.992], [-3.255, -4.297, 15.006], [-7.752, -1.273, 15.029], [-7.811, -6.387, 14.904], [-7.774, 3.775, 14.885], [-12.616, -1.535, 17.482], [-16.119, -6.741, 17.607], [-9.769, -2.565, 17.69], [-13.273, -7.935, 17.743], [-14.853, 0.447, 17.7], [-18.233, -4.717, 17.063], [-14.098, -4.394, 17.592], [-10.64, 0.731, 17.144], [-11.215, -5.073, 16.901], [-7.75, -0.292, 17.111], [-16.552, -2.169, 17.77], [-12.809, 2.832, 17.732], [-15.339, -3.435, 20.556], [-11.713, 1.658, 20.463], [-12.554, -4.538, 20.228], [-8.902, 0.573, 20.485], [-10.453, -6.666, 20.432], [-6.759, -1.548, 20.44], [-13.189, -1.094, 20.338], [-16.984, -6.129, 20.364], [-10.353, -2.177, 20.474], [-14.144, -7.189, 20.511], [-15.644, 0.68, 20.587], [-19.327, -4.284, 20.472], [-12.474, -1.248, 23.438], [-16.128, -6.332, 23.438], [-10.039, -2.942, 23.438], [-13.692, -8.027, 23.438], [-14.91, 0.447, 23.438], [-18.564, -4.637, 23.438], [-13.692, -4.214, 23.438], [-10.038, 0.871, 23.438], [-11.256, -5.908, 23.438], [-7.603, -0.824, 23.438], [-16.128, -2.519, 23.438], [-12.474, 2.566, 23.438], [-15.519, -2.942, 26.372], [-11.866, 2.142, 26.372], [-13.083, -4.637, 26.372], [-9.43, 0.447, 26.372], [-10.648, -6.332, 26.372], [-6.994, -1.248, 26.372], [-13.083, -0.824, 26.372], [-16.737, -5.908, 26.372], [-10.648, -2.519, 26.372], [-14.301, -7.603, 26.372], [-15.519, 0.871, 26.372], [-19.173, -4.214, 26.372]]}, "run_times": ["search of a film's placings with PET-MAD (156 atoms): 125 s on 16 vCPUs (Intel Xeon).", "r²SCAN+rVV10 relaxation of a slab, 5 runs (48 to 156 atoms): 67 to 720 s each on 16 vCPUs (AMD EPYC, Intel Xeon).", "r²SCAN+rVV10 levels of a slab (156 atoms): 136 s on 16 vCPUs (Intel Xeon)."]}